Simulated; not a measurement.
{"film": "amorphous Si₄O₅N₂", "guest": "Ir", "method": "Plane-wave PAW DFT in our DFT code, at Γ, in fixed periodic cells with one added atom of the guest. Many starts were proposed by a learned potential, and r²SCAN found every structure here, with a cutoff of 330 eV, coarse grids and a held total spin. Energies are single points at those structures, with a free spin and the program's search for lower electronic states, in r²SCAN, r²SCAN+rVV10 and PBEsol at 570 eV, and in HSE06 and DD-PBE0 at 510 eV. (The cutoffs are smooth, and the program's warnings quote their upper ends, 10% higher.) Another method may prefer another site, spin or path than r²SCAN's. DD-PBE0 is PBE0 with 1/ε∞ of exact exchange, here 0.39. A full shell with a wide gap was tested for a magnetic state only in r²SCAN. There is no spin–orbit coupling, and no thermal or zero-point term. A cell's highest filled and lowest empty Kohn–Sham levels are given where they lie at the guest, shifted for its images, which can put them outside the gap.", "cells": "The film is modelled by 6 periodic cells, with no surface, which were chosen from 32 for a low energy, a wide gap and few dangling bonds. First learned NEP potentials quenched them from the melt at a median rate of about 4 K/ps and a chosen density, with springs against gas molecules, and the learned PET-MAD-S 1.6 annealed those. r²SCAN, in an earlier build of our DFT code, then aged each by keeping whichever of over 100 local disturbances lowered it, and r²SCAN+rVV10 relaxed it to zero stress. This record uses 2 of them.", "check_against_measurements": "We found no measured energy of solution or charge level to check these against. Ten ions' bonds in silica, two silicate glasses and As₂Se₃ were a mean of 3.7% from those in X-ray absorption, and mostly too long, which missed our mark of 3%. The measured ions have compensating charges nearby, which these lack, and six are in a glass of another composition.", "known_errors": "Cells scatter by a median 0.14 eV, and in 10 trials another seed's first search moved the stablest energy by a mean of 0.15 eV (each about 6% of a typical one), and at worst by 0.65 eV. In cells four times as large, 9 energies at charge +1 moved by a mean of 0.02 eV (about 1%), 16 at +2 by 0.10 eV (2%), and 10 at higher charges by 0.25 eV (5%), and at worst by 0.53 eV. About a tenth of charged sites have a potential that is centred away from the guest, and can be further off. VASP's r²SCAN, at the same structures, differed from 21 energies of solution by a mean of 0.04 eV (1.5%). A search twice as hard found a site over 0.1 eV lower for 16 of 81 charges, and ended that much higher for 3. Real films have rarer and deeper sites, and other defects, than a few small cells do, and their density may differ.", "film_alone": {"atoms_in_a_cell": {"N": 20, "O": 50, "Si": 40}, "density_g_per_cm3": 2.5, "r²SCAN_permittivity_at_Γ_as_a_median_of_three_cells": {"static": 4.71, "optical": 2.55}, "gap_at_Γ_eV": {"r²SCAN": 4.7, "r²SCAN+rVV10": 4.6, "PBEsol": 4.09, "HSE06": 5.65, "DD-PBE0": 7.7}}, "definitions": "An energy of solution is that of moving one atom from its own crystal (fcc Ir, relaxed in each semilocal method on a dense mesh), or from the vacuum, to the lowest site found in a cell. Any electrons go to or from the middle of that method's gap. A real contact sets another Fermi level, and each eV higher adds the charge × 1 eV, so a negative energy needn't mean that the metal dissolves. A charge is the whole cell's, and needn't be the guest's oxidation state. Its images are corrected by Kumagai and Oba's scheme. Charges from −1 to +3 were tried. A learned potential relaxed over 100 starts in a cell, in its voids and its bonds, and at each charge r²SCAN relaxed the lowest few and some others. The guest replaces no atom, so a slow reaction with the film could end lower. A charge has values only if r²SCAN leaves no loose electron, hole or spin in the film in at least half of the cells, though the film's own bonds may take up or give a pair of electrons. A level under 0 or over the gap lies in a band. Two of the film's atoms count as bonded up to 0.33 Å over their covalent radii's sum, unless both are Si, Ge, B or P and they share two or more N, O or C neighbours. A bond is listed as broken or made only if their distance also changes by over 0.5 Å, and a metal's contacts with metals, Si or Ge aren't listed.", "stablest_charge_at_mid-gap": {"r²SCAN": "0", "r²SCAN+rVV10": "0", "PBEsol": "0", "HSE06": "0", "DD-PBE0": "0"}, "its_mean_energy_of_solution_eV": {"from_its_crystal": {"r²SCAN": 2.43, "r²SCAN+rVV10": 2.49, "PBEsol": 2.9}, "from_the_free_atom": {"r²SCAN": -4.67, "r²SCAN+rVV10": -5.09, "PBEsol": -5.48, "HSE06": -4.1, "DD-PBE0": -3.84}}, "references'_moments_μB": {"the_free_atom": 3.0}, "mean_charge_levels_over_the_valence_edge_eV": {"r²SCAN": {"+3/+2": -0.75, "+2/+1": -0.03, "+1/0": 1.12, "0/−1": 2.74}, "r²SCAN+rVV10": {"+3/+2": -0.75, "+2/+1": 0.01, "+1/0": 1.13, "0/−1": 2.73}, "PBEsol": {"+3/+2": -0.81, "+2/+1": 0.16, "+1/0": 0.79, "0/−1": 2.24}, "HSE06": {"+3/+2": -0.17, "+2/+1": 0.69, "+1/0": 1.75, "0/−1": 3.38}, "DD-PBE0": {"+3/+2": 0.83, "+2/+1": 1.75, "+1/0": 2.92, "0/−1": 4.59}}, "methods_agree_on": {"the_stablest_charge": true, "the_sign_from_its_crystal": true, "the_sign_from_the_free_atom": true}, "by_charge": {"−1": {"mean_from_its_crystal_eV": {"r²SCAN": 2.82, "r²SCAN+rVV10": 2.91, "PBEsol": 3.1}, "mean_from_the_free_atom_eV": {"r²SCAN": -4.28, "r²SCAN+rVV10": -4.66, "PBEsol": -5.28, "HSE06": -3.54, "DD-PBE0": -3.1}, "r²SCAN_lowest_sites": {"cell 1": {"from_its_crystal_eV": 3.71, "charge_correction_in_that_eV": 0.34, "film's_bonds_changed": "none", "neighbours_Å": "N 2.04, N 2.12, Si 2.21, Si 2.36", "guest's_Bader_charge_e": -0.82, "cell's_moment_μB": 0, "highest_filled_level": {"over_the_film's_valence_edge_eV": 2.89, "share_on_the_guest": 0.7}, "atoms_within_3.6_Å_of_the_guest_xyz": "N -0.79 -0.07 1.87; N 0.51 -0.76 -1.91; Si -1.49 -1.49 0.68; Si -0.34 0.82 -2.18; Si -0.40 -2.23 -1.94; N -1.64 -2.45 -0.80; N -0.89 2.50 -1.75; Si 1.98 -1.63 -1.94; O -3.03 -0.83 1.14; Si -2.44 0.08 2.37; O 3.17 -1.01 -1.00; Si -0.37 -0.17 3.51; O 0.89 1.35 -3.16; O -1.42 -2.75 1.78; O -1.57 0.27 -3.20"}, "cell 2": {"from_its_crystal_eV": 1.93, "charge_correction_in_that_eV": 0.36, "film's_bonds_changed": {"broken": {"Si–N": 3, "Si–O": 1}, "made": {"Si–N": 1, "Si–O": 1}}, "neighbours_Å": "N 1.94, N 2.25, Si 2.27, Si 2.30", "guest's_Bader_charge_e": -0.77, "cell's_moment_μB": 0, "highest_filled_level": {"over_the_film's_valence_edge_eV": 2.66, "share_on_the_guest": 0.61}, "lowest_empty_level": {"over_the_film's_valence_edge_eV": 4.36, "share_on_the_guest": 0.39}, "atoms_within_3.6_Å_of_the_guest_xyz": "N 1.39 -1.35 -0.13; N -1.61 1.57 -0.02; Si 1.31 1.38 1.25; Si -1.53 0.84 -1.50; O 0.34 1.72 2.53; Si 2.32 -1.56 -1.53; O 2.49 0.48 2.01; O -2.76 -0.15 -1.98; Si 2.27 -2.56 0.69; O -1.15 1.52 -2.96; Si -2.85 1.83 1.04; O 1.44 1.21 -3.03"}}}, "0": {"mean_from_its_crystal_eV": {"r²SCAN": 2.43, "r²SCAN+rVV10": 2.49, "PBEsol": 2.9}, "mean_from_the_free_atom_eV": {"r²SCAN": -4.67, "r²SCAN+rVV10": -5.09, "PBEsol": -5.48, "HSE06": -4.1, "DD-PBE0": -3.84}, "r²SCAN_lowest_sites": {"cell 1": {"from_its_crystal_eV": 3.12, "film's_bonds_changed": {"broken": {"Si–N": 1}}, "neighbours_Å": "N 1.97, Si 2.19, N 2.28", "guest's_Bader_charge_e": -0.29, "cell's_moment_μB": 1.0, "guest's_Hirshfeld_moment_μB": 0.82, "highest_filled_level": {"over_the_film's_valence_edge_eV": 1.66, "share_on_the_guest": 0.62}, "lowest_empty_level": {"over_the_film's_valence_edge_eV": 2.79, "share_on_the_guest": 0.74}, "atoms_within_3.6_Å_of_the_guest_xyz": "N -0.64 0.51 1.79; Si -1.64 -1.44 0.23; N 0.29 -0.42 -2.22; O -2.95 -0.54 0.78; Si -2.37 0.39 2.00; N -1.82 -2.23 -1.29; Si -0.58 -1.99 -2.41; Si -0.45 0.98 -3.09; Si 1.80 -1.42 -2.40; O -1.68 -2.67 1.32; O 3.00 -0.92 -1.43; N -0.94 2.45 -2.27; Si -0.56 0.11 3.46"}, "cell 2": {"from_its_crystal_eV": 1.74, "film's_bonds_changed": {"broken": {"Si–N": 3, "Si–O": 1}, "made": {"Si–N": 1, "Si–O": 1}}, "neighbours_Å": "N 1.91, N 2.07, Si 2.35, Si 2.36", "guest's_Bader_charge_e": -0.35, "cell's_moment_μB": 1.0, "guest's_Hirshfeld_moment_μB": 0.63, "highest_filled_level": {"over_the_film's_valence_edge_eV": 0.84, "share_on_the_guest": 0.43}, "lowest_empty_level": {"over_the_film's_valence_edge_eV": 2.17, "share_on_the_guest": 0.56}, "atoms_within_3.6_Å_of_the_guest_xyz": "N 1.40 -1.30 -0.09; N -1.61 1.30 0.06; Si 1.36 1.35 1.35; Si -1.62 0.79 -1.53; O 0.31 1.61 2.56; Si 2.31 -1.61 -1.53; O 2.51 0.43 2.08; O -2.83 -0.20 -1.97; O 1.42 1.16 -2.96; Si 2.25 -2.57 0.74; O -1.18 1.50 -2.93; Si -2.85 1.77 1.10; N 0.23 3.18 -1.61"}}}, "+1": {"mean_from_its_crystal_eV": {"r²SCAN": 3.66, "r²SCAN+rVV10": 3.66, "PBEsol": 4.15}, "mean_from_the_free_atom_eV": {"r²SCAN": -3.44, "r²SCAN+rVV10": -3.91, "PBEsol": -4.23, "HSE06": -3.03, "DD-PBE0": -2.91}, "r²SCAN_lowest_sites": {"cell 1": {"from_its_crystal_eV": 4.38, "charge_correction_in_that_eV": 0.33, "film's_bonds_changed": {"broken": {"Si–N": 1}}, "neighbours_Å": "N 1.90, N 2.21, Si 2.29", "guest's_Bader_charge_e": 0.14, "cell's_moment_μB": 2.0, "guest's_Hirshfeld_moment_μB": 1.4, "highest_filled_level": {"over_the_film's_valence_edge_eV": -0.25, "share_on_the_guest": 0.76}, "lowest_empty_level": {"over_the_film's_valence_edge_eV": 0.84, "share_on_the_guest": 0.66}, "atoms_within_3.6_Å_of_the_guest_xyz": "N -0.66 0.39 1.73; N 0.26 -0.44 -2.15; Si -1.68 -1.53 0.28; O -2.95 -0.57 0.78; N -1.82 -2.24 -1.26; Si -2.43 0.36 2.01; Si -0.59 -2.05 -2.39; Si -0.47 0.95 -3.09; Si 1.80 -1.47 -2.37; N -0.94 2.41 -2.24; O 2.98 -0.95 -1.40; O -1.66 -2.72 1.37; Si -0.58 0.00 3.47"}, "cell 2": {"from_its_crystal_eV": 2.94, "charge_correction_in_that_eV": 0.28, "film's_bonds_changed": {"broken": {"Si–N": 3, "Si–O": 1}, "made": {"Si–N": 1, "Si–O": 2}}, "neighbours_Å": "N 1.90, N 2.05, Si 2.32", "guest's_Bader_charge_e": 0.18, "cell's_moment_μB": 2.0, "guest's_Hirshfeld_moment_μB": 1.36, "highest_filled_level": {"over_the_film's_valence_edge_eV": -0.29, "share_on_the_guest": 0.39}, "lowest_empty_level": {"over_the_film's_valence_edge_eV": 0.72, "share_on_the_guest": 0.69}, "atoms_within_3.6_Å_of_the_guest_xyz": "N 1.33 -1.35 -0.07; N -1.72 1.10 -0.20; Si 1.46 1.16 1.38; O 0.32 1.40 2.50; Si -2.35 1.11 -1.78; Si 2.22 -1.79 -1.54; O 2.58 0.24 2.13; N 0.33 2.95 -1.61; Si -2.87 1.46 1.05; O 1.33 0.89 -2.99; Si 2.14 -2.72 0.75; N 2.19 2.67 0.85; O -1.14 -1.60 -2.97; O -1.32 1.50 -2.98"}}}, "+2": {"mean_from_its_crystal_eV": {"r²SCAN": 6.04, "r²SCAN+rVV10": 5.95, "PBEsol": 6.04}, "mean_from_the_free_atom_eV": {"r²SCAN": -1.06, "r²SCAN+rVV10": -1.62, "PBEsol": -2.34, "HSE06": -0.89, "DD-PBE0": -0.82}, "r²SCAN_lowest_sites": {"cell 1": {"from_its_crystal_eV": 6.08, "charge_correction_in_that_eV": 1.14, "film's_bonds_changed": {"broken": {"Si–N": 1}, "made": {"Si–O": 1}}, "neighbours_Å": "N 1.98, N 2.13, N 2.23", "guest's_Bader_charge_e": 0.74, "cell's_moment_μB": 1.0, "guest's_Hirshfeld_moment_μB": 0.73, "highest_filled_level": {"over_the_film's_valence_edge_eV": -0.64, "share_on_the_guest": 0.77}, "lowest_empty_level": {"over_the_film's_valence_edge_eV": 0.82, "share_on_the_guest": 0.64}, "atoms_within_3.6_Å_of_the_guest_xyz": "N -0.28 -1.23 1.52; N 0.57 -1.25 -1.63; N -0.49 1.50 -1.57; Si -0.15 0.06 -2.57; O -2.03 1.80 0.51; Si -1.43 -2.39 1.01; Si -2.20 1.76 -1.13; N -1.46 -2.97 -0.60; Si -0.25 -2.86 -1.78; Si -0.20 -0.94 3.26; O 0.38 0.55 3.36; O -3.13 0.49 -1.53; Si 2.13 -2.22 -1.85"}, "cell 2": {"from_its_crystal_eV": 6.0, "charge_correction_in_that_eV": 1.18, "film's_bonds_changed": {"broken": {"Si–N": 2, "Si–O": 1}, "made": {"Si–O": 2}}, "neighbours_Å": "N 1.92, N 1.94, N 2.03, Si 2.46", "guest's_Bader_charge_e": 0.49, "cell's_moment_μB": 1.0, "guest's_Hirshfeld_moment_μB": 0.55, "highest_filled_level": {"over_the_film's_valence_edge_eV": -0.94, "share_on_the_guest": 0.39}, "lowest_empty_level": {"over_the_film's_valence_edge_eV": 0.16, "share_on_the_guest": 0.49}, "atoms_within_3.6_Å_of_the_guest_xyz": "N 1.36 -1.29 0.41; N -1.93 0.19 0.17; N 0.11 1.64 -1.19; Si 1.43 1.99 0.14; Si 1.69 -0.30 1.85; O 0.31 -0.37 2.76; Si 0.08 0.86 -2.71; Si -2.54 0.04 -1.42; O 1.35 -0.16 -2.61; O -1.49 0.32 -2.65; N 2.30 1.33 1.55; Si 2.04 -2.40 -0.74; Si -2.97 0.38 1.54; Si -0.61 3.19 -0.91; N 0.41 3.41 0.45"}}}, "+3": {"mean_from_its_crystal_eV": {"r²SCAN": 9.14, "r²SCAN+rVV10": 9.0, "PBEsol": 8.89}, "mean_from_the_free_atom_eV": {"r²SCAN": 2.03, "r²SCAN+rVV10": 1.43, "PBEsol": 0.52, "HSE06": 2.1, "DD-PBE0": 2.2}, "r²SCAN_lowest_sites": {"cell 1": {"from_its_crystal_eV": 9.39, "charge_correction_in_that_eV": 2.67, "film's_bonds_changed": {"broken": {"Si–N": 1}, "made": {"Si–O": 1}}, "neighbours_Å": "N 1.88, N 2.07, N 2.21", "guest's_Bader_charge_e": 1.02, "cell's_moment_μB": 0.0, "guest's_Hirshfeld_moment_μB": 0.06, "lowest_empty_level": {"over_the_film's_valence_edge_eV": -1.08, "share_on_the_guest": 0.58}, "atoms_within_3.6_Å_of_the_guest_xyz": "N -0.48 -1.14 1.41; N 0.35 -1.18 -1.66; N -0.67 1.45 -1.53; Si -0.37 0.10 -2.67; O -2.25 1.82 0.50; Si -1.66 -2.36 0.94; Si -2.41 1.77 -1.13; O 0.18 0.62 3.30; Si -0.44 -0.85 3.26; Si -0.46 -2.83 -1.84; N -1.67 -2.91 -0.67; Si 1.94 -2.20 -1.90; O 3.09 -1.54 -0.98"}, "cell 2": {"from_its_crystal_eV": 8.88, "charge_correction_in_that_eV": 2.75, "film's_bonds_changed": {"broken": {"Si–N": 2, "Si–O": 1}, "made": {"Si–O": 2}}, "neighbours_Å": "N 1.85, N 1.88, N 1.96", "guest's_Bader_charge_e": 0.87, "cell's_moment_μB": 0, "lowest_empty_level": {"over_the_film's_valence_edge_eV": -0.74, "share_on_the_guest": 0.44}, "atoms_within_3.6_Å_of_the_guest_xyz": "N -1.84 0.05 0.21; N 1.39 -1.21 0.33; N 0.42 1.57 -1.09; Si 1.81 -0.30 1.83; Si 1.73 2.16 0.10; O 0.45 -0.33 2.75; Si -2.41 -0.01 -1.44; Si 0.28 0.83 -2.68; O -1.32 0.40 -2.58; O 1.50 -0.23 -2.59; N 2.45 1.32 1.45; Si -0.41 3.16 -0.87; Si 2.14 -2.39 -0.78; Si -2.88 0.31 1.61; N 0.62 3.48 0.43"}}}}, "doubts": ["Some of these results are doubtful; see the notes after them."], "notes_on_the_results": {"doubts": ["At charge +1 in cell 2, the state in PBEsol has a moment of about 0 μB, but the structure was found with 2."]}, "run_times": ["the guest's starting places, by geometry alone, 2 runs: 26 to 29 s each on 4 vCPUs (Intel Xeon).", "relaxations with a learned potential, and not DFT, 20 runs (111 atoms): 6 to 27 s each on one shared H100.", "relaxations at each charge, in r²SCAN at the searches' cutoff, in our DFT code, 2 runs (111 atoms): 269 to 316 s each on one H100.", "single points in r²SCAN, then r²SCAN+rVV10, then PBEsol, with the search for lower states, in our DFT code, 12 runs (110 to 111 atoms): 59 to 407 s each on 8 vCPUs (AMD EPYC, AMD EPYC 9755).", "single points in HSE06, then DD-PBE0, with the search for lower states, in our DFT code, 2 runs (110 atoms): 13 s each on one H200.", "relaxations at each charge, in r²SCAN at the searches' cutoff, in our DFT code (111 atoms): 1,133 s on 4 vCPUs (AMD EPYC 9755).", "single points in HSE06, then DD-PBE0, with the search for lower states, in our DFT code, 10 runs (111 atoms): 28 to 62 s each on one H100.", "relaxations of the film with the guest taken out, in r²SCAN at the searches' cutoff, in our DFT code, 2 runs (110 atoms): 445 to 471 s each on 4 vCPUs (AMD EPYC 9755).", "single points in r²SCAN, with the search for lower states, in our DFT code (110 atoms): 166 s on 8 vCPUs (AMD EPYC 9755).", "the free atom in r²SCAN, in our DFT code (1 atoms): 272 s on 8 vCPUs (AMD EPYC).", "the free atom in r²SCAN+rVV10, in our DFT code (1 atoms): 353 s on 8 vCPUs (AMD EPYC).", "the free atom in PBEsol, in our DFT code (1 atoms): 389 s on 8 vCPUs (AMD EPYC).", "the free atom in HSE06, in our DFT code (1 atoms): 138 s on 8 vCPUs (AMD EPYC).", "the free atom in DD-PBE0, in our DFT code (1 atoms): 127 s on 8 vCPUs (AMD EPYC).", "the guest's own crystal, relaxed in r²SCAN, in our DFT code (1 atoms): 13 s on 8 vCPUs (AMD EPYC).", "the guest's own crystal, relaxed in r²SCAN+rVV10, in our DFT code (1 atoms): 15 s on 8 vCPUs (AMD EPYC).", "the guest's own crystal, relaxed in PBEsol, in our DFT code (1 atoms): 10 s on 8 vCPUs (AMD EPYC)."]}